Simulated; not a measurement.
{"formula": "LaNiSb", "space_group": "P6_3/mmc", "property": "surface energy and work function", "of": {"face": "(0 0 0 1)", "terminations": ["NiSb, with La at 2.13 Å beneath it as cut", "La, with NiSb at 2.14 Å beneath it as cut"]}, "method": {"name": "r²SCAN on a slab", "program": "dft", "known_error": "In our r²SCAN tests, work functions were 0.2 eV too low on average and up to 0.7 (37 faces of 16 crystals), and five elements' mean surface energies within 21% of measurement; compounds' are untested."}, "notes": ["The slab has no spin, so any moment that Ni would take up at the face is left out.", "The surface stress is rough: in our test on one face of a metal, it went from 0.8 to 1.9 N/m with the mesh and the thickness.", "The cut breaks 17.9 La–Ni (3.32 Å) and 17.9 La–Sb (3.32 Å) bonds per nm², for the two new faces together.", "The slab's two sides differ, so its energy and stress are their means, and any pair of numbers is in the order of the terminations.", "The slab is bare and stoichiometric. A learned potential (PET-OMat) chose its cut and starting positions, from which r²SCAN relaxed it, with its middle held. A reconstruction may have been missed, and no other thickness was tried.", "The values leave out spin–orbit coupling."], "structure": {"cell": {"a": 4.396, "c": 8.54}, "sites": [["La", "2a", 0, 0, 0], ["Ni", "2c", "1/3", "2/3", 0.25], ["Sb", "2d", "1/3", "2/3", 0.75]], "relaxed_in": "r²SCAN", "starting_structure": "a calculated one from the Materials Project", "slab": {"atoms": 12, "thickness_A": 17.1, "surface_cell": {"a": 4.4, "b": 4.4, "gamma": 120.0}}}, "values": {"mean_surface_energy_J_per_m2": 1.38, "work_function_eV": [5.13, 2.86], "mean_tensile_surface_stress_averaged_over_directions_N_per_m": 1.8, "outer_atoms_move_out_from_slab_middle_A": [{"Ni": -0.1, "Sb": 0.07}, {"La": -0.07}]}, "ground_state": {"method": "r²SCAN", "program": "dft", "energy_above_hull_meV_per_atom": 55, "magnetic_order": "none"}, "notes_on_the_results": {"notes": ["Another cut of this face gives 1.25 J/m²."]}, "run_times": {"this_property": ["The learned potential PET-OMat, first guess at the structure, which DFT may not use (6 atoms): 8 s on 4 vCPUs (AMD EPYC).", "The learned potential PET-OMat, screening and relaxations of candidate slabs, 3 runs (at most 112 atoms): from 27 s (1 face) to 6.7 min (13 faces) on 16 vCPUs, summing to 8.4 min.", "r²SCAN relaxation in a fixed cell, 5 runs (cell with vacuum): from 13 s (12 atoms, 81 k-points, 4 steps) to 95 s (30 atoms, 36 k-points, 5 steps) on 16 vCPUs (AMD EPYC), summing to 4.4 min.", "r²SCAN single point, 5 runs: from 36 s to 59 s (both of those: 24 atoms, 91 k-points, cell with vacuum) on 16 vCPUs (AMD EPYC), summing to 3.8 min.", "r²SCAN single point, 4 runs: from 14 s (6 atoms, 1,352 k-points) to 87 s (6 atoms, 1,495 k-points) on 4 vCPUs (AMD EPYC), summing to 3.4 min.", "Together these used 4.7 vCPU-hours.", "These runs were for 5 cuts of its faces together."]}}